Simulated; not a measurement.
{"formula": "LaFe9Si4", "space_group": "I4/mcm", "property": "magnetic ground state among collinear orders", "method": {"name": "r²SCAN", "program": "dft", "known_error": "On metals of V to Ni other than oxides and halides in our tests, it told rightly whether a magnet has a net moment or is an antiferromagnet in 82 of 96, made strong magnets' net moments 14% too large on average, and gave moments to 13 of 22 that have no magnetic order. Its competing phases and elements may have used one too. Put on one zero, their energies agreed within 0.13 meV per atom in nine of ten, but about one magnetic run in fifty ended in another state."}, "notes": ["The moments are spins alone, and a site's is that within a sphere whose radius is about 0.4 of its atom's shortest bond.", "A label such as Fe1 counts that element's sites, in the structure's order.", "Moments that are too large can reverse the polarisation's sign, as they do in iron.", "r²SCAN puts the magnetic metals Cr, Fe and Co too low in energy beside many of their compounds, so one that has been made can seem unstable, most of all where that element is among its competing phases.", "In our tests r²SCAN made most magnetic metals' net moments too large, a few by over half. A weak moment can be several times too large, and even a large one may not be real."], "caution": "Some of these results are doubtful; see the notes after them.", "values": {"magnetic_order": "ferromagnetic", "kind_of_order_is_decided_in_this_method": true, "net_moment_μB_per_formula_unit": 21.69, "magnetisation_T": 1.33, "site_moments_μB": {"La": -0.19, "Fe1": 2.56, "Fe2": 2.57, "Fe3": 2.56, "Si": -0.1}, "spin_polarisation_at_fermi_level_percent": -5, "list_of_orders": [{"order": "parallel spins", "energy_meV_per_magnetic_atom": 0}, {"order": "spins opposed in half of the Fe2–Fe2 pairs at 2.42 Å, none of the Fe1–Fe2 pairs at 2.45 Å, none of the Fe1–Fe3 pairs at 2.46 Å and none of the Fe3–Fe3 pairs at 2.50 Å", "energy_meV_per_magnetic_atom": 15.5}, {"order": "spins opposed in all of the Fe2–Fe2 pairs at 2.42 Å, none of the Fe1–Fe2 pairs at 2.45 Å, none of the Fe1–Fe3 pairs at 2.46 Å and none of the Fe3–Fe3 pairs at 2.50 Å", "energy_meV_per_magnetic_atom": 16.8}]}, "structure": {"cell": {"a": 8.052, "c": 11.68}, "sites": [["La", "4a", 0, 0, 0.25], ["Fe", "4d", 0, 0.5, 0], ["Fe", "16k", 0.0635, 0.2029, 0], ["Fe", "16l", 0.1148, 0.6148, 0.3219], ["Si", "16l", 0.1786, 0.6786, 0.1201]], "relaxed_in": "r²SCAN", "starting_structure": "a calculated one from the Materials Project"}, "ground_state": {"method": "r²SCAN", "program": "dft", "energy_above_hull_meV_per_atom": 33}, "notes_on_the_results": {"notes": ["By their coarse meshes of k-points, the list's energies can be several meV off.", "The polarisation is averaged over about 0.1 eV, and is negative since it favours the minority spin.", "This is the lowest state found from 20 collinear starts. The list's distances and energies, per Fe, are from rougher runs with fewer k-points, on the structure relaxed from parallel spins. With the two compared states relaxed and with the full k-points, the best other state lies 6.1 meV per Fe higher. The list leaves out further states, from +52 up."]}}